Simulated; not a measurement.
{"formula": "MnNiIr2", "space_group": "I-4m2", "property": "orbital make-up of the electronic states", "method": {"name": "r²SCAN, with Löwdin's projections of the states", "program": "our DFT code", "known_error": "In our tests on 61 crystals, our DFT code and VASP agreed within 0.05 eV on a centre and 1 point on a share nine times in ten, but another choice of orbitals often changes a share by 10 to 60% of itself, and typically moves a centre by 0.1 eV, or by 0.3 for an early metal's d and 0.7 for a metal's p."}, "notes": ["Our DFT code projects the states on free atoms' orbitals, made orthogonal by Löwdin's method, and our own script averages over energy, so counts and shares are approximate.", "A shell's centre is the mean energy of the middle 80% of its filled states, over all its element's atoms, and its marks are the means around their 10% and 90% points. Its count includes its share of the bonds, so a formally empty shell has one too.", "Energies are from the Fermi level, and states are counted down to −12 eV. A shell may have gaps between its marks, so its centre is a mean and needn't be a level. Weight in a distant band can pull a mark far out, and the centre too.", "Densities of states are of both spins, and are converged to about 5%, except beside narrow peaks and in dips. Those at the Fermi level are averaged over about 0.1 eV, so beside a steep edge they take in its tail.", "The rest of the states lies in shells that aren't named, such as most elements' outer s, or in no orbital, as between the atoms. Most metals' empty p shells aren't projected on, so their neighbours' counts and shares take in part of that weight.", "These states are calculated without spin–orbit coupling, which would split Ir 5d.", "The remaining notes are on the crystal's structure and ground state.", "r²SCAN can give a metal moments that are too large, or that the real one lacks, and can choose the wrong order."], "structure": {"cell": {"a": 3.697, "c": 7.645}, "sites": [["Mn", "2a", 0, 0, 0], ["Ni", "2c", 0, 0.5, 0.25], ["Ir", "2b", 0, 0, 0.5], ["Ir", "2d", 0, 0.5, 0.75]], "relaxed_in": "r²SCAN", "starting_structure": "a calculated one from the Alexandria database"}, "values": {"filled_shells": {"Mn 3d": {"electrons_per_atom": 5.6, "centre_eV": -2.98, "lower_mark_eV": -5.5, "upper_mark_eV": -0.9}, "Ni 3d": {"electrons_per_atom": 8.8, "centre_eV": -2.12, "lower_mark_eV": -4.3, "upper_mark_eV": -0.8}, "Ir 5d": {"electrons_per_atom": 8.0, "centre_eV": -3.64, "lower_mark_eV": -6.0, "upper_mark_eV": -0.8}}, "states_at_the_fermi_level_per_eV_per_atom": 1.08, "mean_states_per_eV_per_atom_in_ranges_from_the_fermi_level": {"−1.5 to 0 eV": 1.18, "−0.3 to 0 eV": 0.94, "0 to 0.3 eV": 1.0, "0 to 1.5 eV": 0.71}, "shares_at_the_fermi_level_percent": {"Ir 5d": 57, "Ni 3d": 24, "Mn 3d": 13, "the rest": 6}, "states_at_the_fermi_level_per_eV_per_atom_of_its_element": {"Mn 3d": 0.56, "Ni 3d": 1.02, "Ir 5d": 1.23}}, "ground_state": {"method": "r²SCAN", "program": "our DFT code", "energy_above_hull_meV_per_atom": 59, "magnetic_order": "antiferromagnetic"}, "notes_on_the_results": {"notes": ["Within 1.5 eV of the Fermi level the density of states, per eV and atom and averaged over about 0.1 eV, is highest (1.94) at the lower end of that range. Within 1.5 eV of the Fermi level it is lowest (0.31) at +1.10 eV."]}, "run_times": {"this_property": ["Our DFT code, r²SCAN single point with density of states (8 atoms, 500 k-points, 2,916-point k-mesh for the density of states, spin-polarised): 89 s on 16 vCPUs (Intel Xeon)."]}}